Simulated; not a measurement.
{"formula": "KOH", "space_group": "P2_1/c", "property": "relaxed structure and ground state", "method": {"name": "LAK", "program": "VASP 6.6.1", "in_general": "The crystal is relaxed with density functional theory in VASP, a plane-wave PAW code, using LAK, a meta-GGA functional, with spin. DFT starts from a learned potential's guess (PET-MAD or PET-OMat) where that lies near the starting structure, and from the starting structure too where the guess goes far. A few collinear magnetic orders are tried wherever a moment survives, and the relaxation keeps the starting symmetry unless such an order lowers it. All this is at 0 K, for perfectly ordered crystals, without zero-point energy, spin–orbit coupling, a Hubbard U or long-range dispersion forces. VASP gives the energies, forces and stresses, and our own optimiser moves the atoms and the cell, with the stress corrected for the finite cutoff.", "caveats": ["When hot, KOH is cubic, with its OH ions oriented at random. This is an ordered monoclinic form."]}, "caution": "Some of these results are doubtful; see the notes after them.", "values": {"volume_Å3_per_atom": 13.62, "density_g_per_cm3": 2.28, "formation_energy_eV_per_atom": -1.491, "band_gap_eV": 4.43, "least_direct_gap_eV": 4.45, "magnetic_order": "none"}, "structure": {"cell": {"a": 5.664, "b": 3.939, "c": 7.829, "beta": 110.71}, "sites": [["K", "4e", 0.2171, 0.2484, 0.4303], ["O", "4e", 0.2823, 0.7333, 0.1984], ["H", "4e", 0.4278, 0.6179, 0.7319]], "relaxed_in": "LAK", "starting_structure": "a measured one, of the deuterated compound, from the Crystallography Open Database", "before_relaxation": {"space_group": "P2_1/c", "cell": {"a": 5.903, "b": 3.942, "c": 7.922, "beta": 113.95}, "sites": [["K", "4e", 0.205, 0.243, 0.441], ["O", "4e", 0.266, 0.736, 0.211], ["H", "4e", 0.431, 0.639, 0.737]]}}, "measured": ["Measured at an unlisted temperature: a = 5.903 Å, b = 3.942 Å, c = 7.922 Å and β = 113.95° (Mach et al., Zeitschrift für anorganische und allgemeine Chemie 553, 187, 1987; COD 1538672). That crystal had deuterium in place of hydrogen. The relaxed volume is 3.0% smaller. In the measured cell, the relaxed fractional coordinates put every atom within 0.17 Å of its measured place."], "notes_on_the_results": {"notes": ["Relaxed KOH: space group P2_1/c, 12 atoms in the primitive cell, 13.62 Å³ per atom, 2.28 g/cm³", "Neighbours: K has 7 O (5 at 2.65 to 2.86 and 2 at 3.27 to 3.33 Å). O has 1 H at 0.97 Å and 7 K (5 at 2.65 to 2.86 and 2 at 3.27 to 3.33 Å). H has 1 O at 0.97 Å, and faces 1 O at 2.07 Å (O–H···O 175°). The shortest K–K distance is 3.58 Å.", "The strongest bonds, judged by their lengths, form layers, but the longer bonds between those, of which the shortest is K–O at 3.27 Å, add up to enough for the network to count as three-dimensional.", "DFT ends in this structure from a learned potential's guess. From the starting structure it ends in a similar one, which isn't clearly lower.", "Formation energy: −1.491 eV per atom, from bcc K (space group Im-3m), O₂ molecules and H₂ molecules.", "Magnetism: no moments survive from a start with parallel spins.", "Band gap (LAK): 4.43 eV, indirect, from the zone-boundary point k = (0.5, 0, 0) to Γ. The least direct gap is 4.45 eV, at Γ. Here k is in the reciprocal axes of the conventional cell."]}, "run_times": {"this_calculation": ["VASP, LAK single point, 4 runs (12 atoms): from 1.9 min (36 k-points, spin-polarised, light settings) to 2.5 min (120 k-points) on 4 vCPUs (Intel Xeon), summing to 8.8 min.", "The learned potential PET-OMat, finite-difference Hessian to precondition DFT's relaxation, 3 runs (12 atoms): 10 to 12 s each on 4 vCPUs (Intel Xeon), summing to 32 s.", "VASP, LAK relaxation, 3 runs (12 atoms): from 3.3 min (36 k-points, 3 steps) to 6.9 min (24 k-points, 9 steps) on 4 vCPUs (Intel Xeon), summing to 15 min.", "VASP, LAK single point with band energies (12 atoms, 60 k-points, bands at 156 k-points): 7.8 min on 4 vCPUs (Intel Xeon).", "Together these used 2.1 vCPU-hours."]}}